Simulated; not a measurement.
{"formula": "Sr2TiO3F2", "space_group": "P4/nmm", "property": "point defect", "of": {"defect": "Al on Ti's site"}, "method": {"name": "DD-RSH-CAM supercell at one k-point, with the atoms held where r²SCAN left them after a search in PBEsol, and corrected for its size", "program": "VASP 6.6.1, with our DFT code for the band gap and the permittivities, and pydefect 0.10.1 for the correction", "known_error": "Four deep acceptors' levels were 0.4 to 1.2 eV deeper than measured."}, "notes": ["Charges from +1 to −1 were calculated, in a supercell of 128 atoms whose images lie 10.7 Å apart. There, at one mean-value k-point, away from Γ, VASP relaxed eight defect structures with PBEsol, and then, with r²SCAN, the best at each charge that the defect held. A relaxation stops, often at its first step in the second functional, once it is predicted to gain under 4 meV more in the first or 8 meV in the second, and that gain is counted. One that runs out of steps may have up to 50 meV left. The size correction (after Kumagai and Oba) uses a static permittivity of 10 to 22 by axis.", "VASP then ran DD-RSH-CAM on three of the defect's structures and on the perfect cell, with the atoms held. Those are the states that were stable in r²SCAN or might become so, and the hybrid hasn't tested any other charge. The valence-band top is the perfect cell's highest level, moved by r²SCAN's step from its k-point to the true top, and the gap of 6.1 eV is DD-RSH-CAM's by our DFT code. DD-RSH-CAM's share of exact exchange falls from 100% at short range to 29% at long range, which is the inverse of the crystal's electronic permittivity, and is half way between at 0.3 Å. Where a band edge is made of d levels whose shell isn't full, DD-RSH-CAM's gap can be far too wide: by 1 to 3 eV in the monoxides from MnO to NiO (Liu et al., 2020, J. Phys.: Condens. Matter 32, 015502). In our tests it is 0.7 eV too wide in TiO₂, whose shell is empty, and in LiCoO₂, whose cobalt has no moment, it is 6.5 eV where HSE06 gives 4.2.", "Only the nearest neighbours are listed, so longer bonds may be left out.", "The remaining notes are on the crystal's structure and ground state.", "The gap in r²SCAN is typically 20 to 30% too narrow, by our tests."], "caution": "Some of these results are doubtful; see the notes after them.", "structure": {"origin_choice": 2, "cell": {"a": 3.778, "c": 15.694}, "sites": [["Sr", "2c", 0.25, 0.25, 0.0967], ["Sr", "2c", 0.25, 0.25, 0.3966], ["Ti", "2c", 0.25, 0.25, 0.7372], ["O", "2c", 0.25, 0.25, 0.8484], ["O", "4f", 0.75, 0.25, 0.2948], ["F", "2a", 0.75, 0.25, 0], ["F", "2c", 0.25, 0.25, 0.5566]], "relaxed_in": "r²SCAN", "starting_structure": "a calculated one from the Materials Cloud three-dimensional crystals database, as copied in the data set Massive Atomic Diversity"}, "values": {"host_band_gap_eV": 6.15, "stable_charges": [0, -1], "further_charges_may_be_stable": true, "transition_levels": [{"charges": "0/-1", "above_valence_band_eV": 1.95, "below_conduction_band_eV": 4.2}]}, "ground_state": {"method": "r²SCAN", "program": "our DFT code", "energy_above_hull_meV_per_atom": 75, "magnetic_order": "none"}, "notes_on_the_results": {"notes": ["As the Fermi level rises through the gap, the defect's charge goes from 0 to −1. (0/−1) lies 1.95 eV above the valence-band top and 4.20 eV below the conduction-band bottom. No positive state was found to be stable in the gap (but no starting structure put a second hole into the first one's distortion).", "Counting from the valence-band top, the study from r²SCAN's energies, in HSE06's gap of 4.0 eV, has (0/−1) at 1.03 eV. That puts (0/−1) 2.93 eV below HSE06's conduction-band bottom. That study's energy at a charge of 0 isn't plain r²SCAN's, whose self-interaction tends to spread a carrier. The trapped hole's energy is taken from its orbital, as calculated in the same structure without that carrier.", "At a charge of −1, it has 5 O at 1.75 to 1.92 Å, where Ti had 5 O at 1.75 to 1.95 Å. At a charge of 0, with one unpaired electron and 89% of the atoms' spin on one O, it has 5 O at 1.82 to 1.89 Å, where Ti had 5 O at 1.75 to 1.95 Å.", "At a charge of 0, DD-RSH-CAM leaves a force of 1.2 eV/Å, net of any in the perfect cell, on an atom, so that state might gain up to some tenths of an eV by relaxing. With self-interaction taken out, the study in r²SCAN traps a hole 1.03 eV from the valence-band top, at a charge of 0. Methods can differ by half an eV or more on such a carrier, even on one structure."]}, "run_times": {"this_property": ["Our DFT code, r²SCAN DFPT permittivity and Born charges with their ground state (16 atoms, 36 k-points, further k-points of its own for the field's response): 13 s on 16 vCPUs (AMD EPYC).", "Our DFT code, RPA@r²SCAN dielectric matrix at one q-point with its ground state (16 atoms, 4 k-points, 934 empty bands, 150 eV screening cutoff): 29 s on 16 vCPUs (Intel Xeon).", "Our DFT code, DD-RSH-CAM single point (16 atoms, 36 k-points): 53 s on 16 vCPUs (Intel Xeon).", "Our DFT code, DD-RSH-CAM's screened stand-in single point with band energies (16 atoms, 36 k-points, bands at 2 k-points): 83 s on 16 vCPUs (Intel Xeon).", "Our DFT code, r²SCAN single point (16 atoms, 36 k-points): 7 s on 4 vCPUs (AMD EPYC).", "Our DFT code, HSE06 single point with band energies (16 atoms, 36 k-points, bands at 2 k-points): 45 s on 16 vCPUs (AMD EPYC).", "Our DFT code, r²SCAN single point with band energies (16 atoms, 98 k-points, bands at 4 k-points): 12 s on 4 vCPUs (AMD EPYC).", "Our DFT code, r²SCAN DFPT Γ-point phonons, permittivity and Born charges with their ground state (16 atoms, 36 k-points, further k-points of its own for the field's response): 26 s on 16 vCPUs (AMD EPYC).", "pydefect, finite-size charge corrections, 17 runs: 2 to 5 s each on 4 vCPUs, summing to 60 s.", "Its runs, timed or not, include those on the perfect crystal, and the semilocal search for the defect's structures."]}}